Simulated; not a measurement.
{"formula": "CsAlH4", "space_group": "Pnma", "property": "Bader charges", "method": {"name": "r²SCAN, with Bader's analysis of the density", "program": "our DFT code", "known_error": "In our tests on over 100 crystals, our DFT code's and VASP's mean charges of an element differed by 0.01 e in the median, and by about 0.3 e at most, in perchlorates, where our DFT code's match a calculation with all the electrons."}, "notes": ["A Bader charge is not an oxidation state: in a salt it's usually smaller, and in an alloy it also counts how the atoms share the space.", "Our own script averages the atoms' charges, and gives any maximum of the density on a bond between two like atoms of a non-metal or metalloid to those atoms.", "The remaining notes are on the crystal's structure and ground state.", "The gap in r²SCAN is typically 20 to 30% too narrow, by our tests."], "structure": {"cell": {"a": 9.949, "b": 6.029, "c": 7.882}, "sites": [["Cs", "4c", 0.1809, 0.25, 0.1621], ["Al", "4c", 0.065, 0.25, 0.6847], ["H", "4c", 0.1902, 0.25, 0.5521], ["H", "4c", 0.4194, 0.25, 0.9088], ["H", "8d", 0.0785, 0.0324, 0.8064]], "relaxed_in": "r²SCAN", "starting_structure": "a calculated one from the Materials Cloud three-dimensional crystals database, as copied in the data set Massive Atomic Diversity"}, "values": {"mean_charges_e": {"Cs": 0.85, "Al": 2.27, "H": -0.78}, "mean_basin_volumes_Å3": {"Cs": 40.2, "Al": 6.4, "H": 17.5}}, "ground_state": {"method": "r²SCAN", "program": "our DFT code", "energy_above_hull_meV_per_atom": 0, "magnetic_order": "none"}, "run_times": {"this_property": ["Our DFT code, r²SCAN single point with Bader charges (24 atoms, 80 k-points): 7 s on 16 vCPUs (AMD EPYC)."]}}